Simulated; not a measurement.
{"formula": "SrPd2GeSi", "space_group": "I4mm", "property": "optical response and colour of a metal", "method": {"name": "r²SCAN", "program": "dft", "known_error": "In our tests on 21 metals, its reflectance near 633 nm missed the measured one by 4 percentage points in the median, but by 19 to 28 in copper, TiN and AuAl₂, and in an earlier test by 38 in VN."}, "notes": ["The spectrum is that of independent particles, without local fields or spin–orbit coupling. The free electrons' damping isn't calculated, but taken as 0.1 eV. The transitions between bands are smeared by 0.1 eV, and their lifetimes, which would smooth peaks and dips, are left out.", "A reflectance is a flat surface's at normal incidence, and the colour is that of its mirror reflection in daylight. They and ε are means over polarisations. The film is free-standing and has that mean ε, and the sunlight is AM1.5G. The sphere is far smaller than the wavelength, and a value for a range is a mean over photon energy. The dip is the lowest clear local minimum from 390 to 750 nm, and its place is only rough.", "The lowest plasmon is taken as the first energy at which ε₁ rises through zero with an ε₂ under 2, or under 5 if that zero is sharp. The strongest peak of energy loss can lie far higher. Over 8 eV ε₁ often grazes zero, so the plasmon can be many eV wide, and another zero could have counted. Its energy hasn't been tested against measurement."], "values": {"unscreened_plasma_energy_of_free_electrons_eV": 5.36, "least_unscreened_plasma_energy_over_polarisations_eV": 5.24, "polarisation_of_plasmon_and_onset": "none, as they are those of the mean ε", "lowest_plasmon_eV": 14.1, "interband_onset_eV": null, "reflectance_percent": {"450 nm": 30, "550 nm": 52, "633 nm": 61, "650 nm": 59}, "permittivity_at_633_nm": {"ε1": -6.8, "ε2": 10}, "dip_in_reflectance": {"wavelength_nm": 440, "reflectance_percent": 29}, "interband_ε2": {"0.5 eV": 59, "0.75 eV": 29, "1 eV": 18, "1.25 eV": 14, "1.5 eV": 11, "2 eV": 9.0, "3 eV": 8.3, "5 eV": 5.6}, "plasmonic_quality_−ε1/ε2_at_633_nm": 0.66, "colour_CIELAB": {"L*": 78, "a*": 2, "b*": 22, "C*": 22}, "sunlight_absorbed_by_an_opaque_piece_percent": 38, "daylight_through_a_10_nm_film_percent": 51, "width_of_hyperbolic_range_eV": 0.0, "absorption_of_a_small_sphere_in_water_um2_per_um3": {"400 to 700 nm": 30, "700 to 1350 nm": 7.3}, "mean_interband_ε2_from_800_to_2500_nm": 23}, "structure": {"cell": {"a": 4.355, "c": 10.101}, "sites": [["Sr", "2a", 0, 0, 0], ["Pd", "4b", 0, 0.5, 0.246], ["Ge", "2a", 0, 0, 0.3777], ["Si", "2a", 0, 0, 0.6332]], "relaxed_in": "r²SCAN", "starting_structure": "a calculated one from the Open Quantum Materials Database"}, "ground_state": {"method": "r²SCAN", "program": "dft", "energy_above_hull_meV_per_atom": 4, "magnetic_order": "none"}, "notes_on_the_results": {"notes": ["The free electrons' plasma energy is 5.36 eV (5.2 across c and 5.6 along c). The mean ε₁ first rises through zero at 2.57 eV, but with an ε₂ of 5.6 that is too damped to count as a plasmon. The lowest zero that is sharp, or has little loss, is the plasmon at 14.10 eV.", "Up to 8 eV, the mean ε₂ of the transitions between bands has a local peak of 8.3 at 3.1 eV. It is already over 1 at 0.3 eV, the lowest energy that is looked at, so no onset is given. A clear window, in which it stays under 1 just above the plasmon, is looked for only where the plasmon lies under 5 eV.", "At 633 nm, by axis, ε is −4.3 + 11i across c and −12 + 8.1i along c. Depending on the polarisation, it reflects 54% across c and 74% along c, a contrast of 21 points by the unrounded values.", "Between 0.5 and 5 eV, a small sphere of it in water absorbs with its most prominent peak at 2.56 eV, where its cross-section for each volume is 49 μm² per μm³ and ε is −3.2 + 2.9i for the polarisation that absorbs most. The sphere's plasmon needs ε₁ near −3.5 and a small ε₂.", "From 6.38 eV to 7.34 eV, ε₁ is negative for one polarisation and positive for another, and that is the widest of several such stretches. But to count as hyperbolic it has to be larger in size than ε₂ in both, and no such range is 0.05 eV wide. Within that stretch it comes nearest at 7.07 eV, where ε is −0.61 + 4.1i across c and 0.71 + 4.8i along c."]}, "run_times": {"this_property": ["r²SCAN single point with independent-particle optics (5 atoms, 600 k-points, 78 bands, k·p interpolation between the k-points): 50 s on 4 vCPUs (AMD EPYC)."]}}